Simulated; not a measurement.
{"formula": "Y3Mg7Ru", "space_group": "P6_3/mmc", "property": "vacancy", "of": {"defect": "Ru vacancy", "charge": 0}, "method": {"name": "r²SCAN supercell, relaxed in a fixed cell", "program": "dft", "known_error": "In 25 pure metals the vacancy's energy was 0.3 eV from the measured one on average and up to 1.1 eV off; no alloy or metallic compound was checked, and of magnetic compounds only two oxides, whose O vacancies were 0.3 and 0.9 eV too high."}, "notes": ["It is in a supercell of 66 atoms that repeats every 10.2 Å.", "In the compound the chemical potential of Ru is at most its element's, and wherever it is lower, the vacancy costs less by as much."], "caution": "Some of these results are doubtful; see the notes after them.", "values": {"formation_energy_with_its_atom_put_in_its_element_eV": 1.38, "the_same_with_no_atom_moved_eV": 1.4, "element_as": "hcp Ru (space group P6_3/mmc)", "change_of_net_moment_muB": 0.0}, "structure": {"cell": {"a": 10.2, "c": 6.056}, "sites": [["Y", "6h", 0.1294, 0.2588, 0.25], ["Mg", "2c", "1/3", "2/3", 0.25], ["Mg", "6g", 0.5, 0, 0], ["Mg", "6h", 0.7736, 0.5472, 0.25], ["Ru", "2a", 0, 0, 0]], "relaxed_in": "r²SCAN", "starting_structure": "a calculated one from the Materials Cloud three-dimensional crystals database, as copied in the data set Massive Atomic Diversity"}, "ground_state": {"method": "r²SCAN", "program": "dft", "energy_above_hull_meV_per_atom": 0, "magnetic_order": "none"}, "notes_on_the_results": {"notes": ["The energy with no atom moved is rough, since it adds the gain by relaxing as found on the relaxation's coarser k-points.", "Relaxing moves the nearest atoms: 6 Y by 0.01 Å inwards; 2 Ru by 0.02 Å inwards.", "The final run's finer k-points lowered the vacancy's energy by 0.10 eV, which is included. A learned potential (PET-OMat) gave DFT its first guess, and found no other low minimum by pushing the atoms around this vacancy."]}, "run_times": {"this_property": ["The learned potential PET-OMat, relaxations of a supercell with a vacancy (65 atoms, 1 defect position): 22 s on 16 vCPUs (Intel Xeon).", "r²SCAN relaxation in a fixed cell, 2 runs (18 k-points, 4 steps): 29 s (66 atoms) and 32 s (65 atoms) on 16 vCPUs (AMD EPYC).", "r²SCAN single point, 5 runs: from 14 s (65 atoms, 18 k-points) to 75 s (65 atoms, 18 k-points, spin-polarised) on 16 vCPUs (AMD EPYC), summing to 4.0 min.", "r²SCAN single point (22 atoms, 54 k-points): 17 s on 4 vCPUs (AMD EPYC).", "Together these used 88 vCPU-minutes.", "Its runs, timed or not, include those on the perfect crystal, but not any shared ones behind its element's energy."]}}